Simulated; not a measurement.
{"formula": "Nb2Co2Au", "space_group": "P4/mbm", "property": "plasma frequency and Fermi velocity", "method": {"name": "r²SCAN", "program": "The DFT code and BoltzTraP2 26.3.1", "known_error": "In our tests on 28 metals, its plasma frequencies missed the measured ones by 13% in the median and were mostly too high, most of all in the magnets Fe and FeSn, at 1.7 and 2.6 times the measured."}, "notes": ["BoltzTraP2 interpolated the bands from 1519 irreducible k-points. The sums over the Fermi surface are at 300 K, without spin–orbit coupling. The plasma frequency is Drude's, unscreened. All electrons are taken to have one mean free path λ, which isn't calculated. Correlations that make electrons heavier are left out.", "These are the figures of the magnetic order that is given, and can change much with that order.", "The remaining notes are on the crystal's structure and ground state.", "r²SCAN puts the magnetic metals Cr, Fe and Co too low in energy beside many of their compounds, so one that has been made can seem unstable, most of all where that element is among its competing phases.", "r²SCAN can give a metal moments that are too large, or that the real one lacks, and can choose the wrong order."], "values": {"plasma_frequency_eV": 2.76, "rms_fermi_velocity_1e5_m_per_s": 2.66, "resistivity_times_mean_free_path_1e-16_ohm_m2": 18.8, "lowest_plasma_frequency_eV": 2.43, "highest_plasma_frequency_eV": 3.32, "resistivity_times_mean_free_path_along_best_axis_1e-16_ohm_m2": 14.8, "resistivity_times_mean_free_path_along_worst_axis_1e-16_ohm_m2": 21.8}, "structure": {"cell": {"a": 6.973, "c": 3.033}, "sites": [["Nb", "4g", 0.1679, 0.6679, 0], ["Co", "4h", 0.3693, 0.8693, 0.5], ["Au", "2b", 0, 0, 0.5]], "relaxed_in": "r²SCAN", "starting_structure": "a calculated one from the Open Quantum Materials Database"}, "ground_state": {"method": "r²SCAN", "program": "dft", "energy_above_hull_meV_per_atom": 12, "magnetic_order": "antiferromagnetic"}, "notes_on_the_results": {"notes": ["The plasma frequency is 2.43 eV in the ab plane and 3.32 along c, with a root mean square of 2.76. On their own k-mesh, these sums have 0.61 states per eV and atom at the Fermi level.", "The resistivity times λ is 21.8 × 10⁻¹⁶ Ω m² in the ab plane and 14.8 along c, with a harmonic mean of 18.8."]}, "run_times": {"this_property": ["r²SCAN single point with band energies, 9 runs (10 atoms, 550 k-points, spin-polarised): from 25 s (bands at 99 k-points) to 37 s (bands at 320 k-points) on 16 vCPUs (AMD EPYC), summing to 4.8 min.", "BoltzTraP2, band interpolation and Boltzmann transport, 4 runs (10 atoms, 12 bands): from 5 s (99 irreducible k-points) to 18 s (1,519 irreducible k-points) on 4 vCPUs (AMD EPYC), summing to 36 s.", "Together these used 80 vCPU-minutes."]}}